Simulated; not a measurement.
{"formula": "Co14NiIr", "space_group": "P4/mmm", "property": "orbital make-up of the electronic states", "method": {"name": "r²SCAN, with Löwdin's projections of the states", "program": "our DFT code", "known_error": "In our tests on 61 crystals, our DFT code and VASP agreed within 0.05 eV on a centre and 1 point on a share nine times in ten, but another choice of orbitals often changes a share by 10 to 60% of itself, and typically moves a centre by 0.1 eV, or by 0.3 for an early metal's d and 0.7 for a metal's p."}, "notes": ["Our DFT code projects the states on free atoms' orbitals, made orthogonal by Löwdin's method, and our own script averages over energy, so counts and shares are approximate.", "A shell's centre is the mean energy of the middle 80% of its filled states, over all its element's atoms, and its marks are the means around their 10% and 90% points. Its count includes its share of the bonds, so a formally empty shell has one too.", "Energies are from the Fermi level, and states are counted down to −12 eV. A shell may have gaps between its marks, so its centre is a mean and needn't be a level. Weight in a distant band can pull a mark far out, and the centre too.", "Densities of states are of both spins, and are converged to about 5%, except beside narrow peaks and in dips. Those at the Fermi level are averaged over about 0.1 eV, so beside a steep edge they take in its tail.", "The rest of the states lies in shells that aren't named, such as most elements' outer s, or in no orbital, as between the atoms. Most metals' empty p shells aren't projected on, so their neighbours' counts and shares take in part of that weight.", "These states are calculated without spin–orbit coupling, which would split Ir 5d.", "The remaining notes are on the crystal's structure and ground state.", "r²SCAN puts the magnetic metals Cr, Fe and Co too low in energy beside many of their compounds, so one that has been made can seem unstable, most of all where that element is among its competing phases.", "The magnetic orders were compared without spin–orbit coupling, which is strong on Ir, and can change which is lowest.", "r²SCAN can give a metal moments that are too large, or that the real one lacks, and can choose the wrong order."], "structure": {"cell": {"a": 5.011, "c": 7.089}, "sites": [["Co", "1a", 0, 0, 0], ["Co", "1c", 0.5, 0.5, 0], ["Co", "2e", 0, 0.5, 0.5], ["Co", "2f", 0, 0.5, 0], ["Co", "8r", 0.2464, 0.2464, 0.2447], ["Ni", "1b", 0, 0, 0.5], ["Ir", "1d", 0.5, 0.5, 0.5]], "relaxed_in": "r²SCAN", "starting_structure": "a calculated one from the Alexandria database"}, "values": {"filled_shells": {"Co 3d": {"electrons_per_atom": 7.7, "centre_eV": -2.95, "lower_mark_eV": -5.1, "upper_mark_eV": -1.0}, "Ni 3d": {"electrons_per_atom": 8.8, "centre_eV": -2.25, "lower_mark_eV": -4.2, "upper_mark_eV": -0.8}, "Ir 5d": {"electrons_per_atom": 8.1, "centre_eV": -3.69, "lower_mark_eV": -6.0, "upper_mark_eV": -0.9}}, "states_at_the_fermi_level_per_eV_per_atom": 0.75, "mean_states_per_eV_per_atom_in_ranges_from_the_fermi_level": {"−1.5 to 0 eV": 1.06, "−0.3 to 0 eV": 0.75, "0 to 0.3 eV": 0.79, "0 to 1.5 eV": 1.15}, "shares_at_the_fermi_level_percent": {"Co 3d": 75, "Ni 3d": 7, "Ir 5d": 5, "the rest": 14}, "states_at_the_fermi_level_per_eV_per_atom_of_its_element": {"Co 3d": 0.64, "Ni 3d": 0.86, "Ir 5d": 0.55}}, "ground_state": {"method": "r²SCAN", "program": "our DFT code", "energy_above_hull_meV_per_atom": 16, "magnetic_order": "ferromagnetic"}, "notes_on_the_results": {"notes": ["Within 1.5 eV of the Fermi level the density of states, per eV and atom and averaged over about 0.1 eV, is highest (1.65) at −1.15 eV. Within 1.5 eV of the Fermi level it is lowest (0.71) at −0.30 eV."]}, "run_times": {"this_property": ["Our DFT code, r²SCAN single point with density of states (16 atoms, 245 k-points, 1,690-point k-mesh for the density of states, spin-polarised): 77 s on 16 vCPUs (Intel Xeon)."]}}